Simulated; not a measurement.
{"formula": "MgTe2", "space_group": "Pa-3", "property": "band gap under pressure", "method": {"name": "r²SCAN+rVV10, from cells of slightly less and more volume with the shape and atoms relaxed, at 0 K", "program": "dft", "known_error": "In our tests of r²SCAN on nine mostly stiff crystals without moments, the gap's dE/d ln V was on average 1.0 eV from the measured one and its dE/dP 7 meV per GPa, though a soft crystal's error per GPa can be many times that."}, "notes": ["The slopes leave out spin–orbit coupling, which can change them.", "The remaining notes are on the crystal's structure and ground state.", "The gap in r²SCAN+rVV10 is typically 20 to 30% too narrow, by our tests."], "values": {"gap_slope_with_pressure_meV_per_GPa": -50.3, "gap_slope_with_log_volume_eV": 2.19, "least_direct_gap_slope_with_log_volume_eV": 2.06, "hydrostatic_bulk_modulus_GPa": 43.6}, "structure": {"cell": {"a": 7.044}, "sites": [["Mg", "4a", 0, 0, 0], ["Te", "8c", 0.3868, 0.3868, 0.3868]], "relaxed_in": "r²SCAN+rVV10", "starting_structure": "a measured one from the Crystallography Open Database"}, "ground_state": {"method": "r²SCAN+rVV10", "program": "dft", "energy_above_hull_meV_per_atom": 0, "band_gap_eV": 1.34, "band_gap_with_spin_orbit_eV": 1.27, "magnetic_order": "none"}, "notes_on_the_results": {"notes": ["With 2% less and more volume (steps of 0.02 in ln V), and the shape and atoms relaxed, the pressure changes by +0.91 and −0.83 GPa, which is a bulk modulus of 43.6 GPa.", "The r²SCAN+rVV10 gap changes by −45 meV when squeezed and by +43 meV when stretched, so dE/d ln V is 2.19 eV and dE/dP is −50.3 meV per GPa.", "The least direct gap changes by −42 meV when squeezed and by +41 meV when stretched, so its dE/d ln V is 2.06 eV and its dE/dP is −47.3 meV per GPa."]}, "run_times": {"this_property": ["r²SCAN+rVV10 relaxation in a fixed cell, 3 runs (12 atoms, 108 k-points, 3 steps): 12 to 20 s each on 16 vCPUs (AMD EPYC), summing to 49 s.", "r²SCAN+rVV10 single point with band energies, 3 runs (12 atoms, 32 k-points, bands at 19 k-points): 14 to 33 s each on 4 vCPUs, summing to 61 s.", "Together these used 17 vCPU-minutes."]}}